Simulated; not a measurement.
{"formula": "Li10N3Br", "space_group": "P-6m2", "property": "piezoelectric response", "method": {"name": "r²SCAN, from the Berry phases and stresses of strained cells, the Born charges and the vibrations at Γ, at 0 K", "program": "dft", "known_error": "In our tests of r²SCAN on three crystals like wurtzite, d₃₃ was 2 to 20% from the measured one, and a soft crystal's coefficients, or those whose electrons' and atoms' parts largely cancel, can be much further off."}, "notes": ["The remaining notes are on the crystal's structure and ground state.", "The gap in r²SCAN is typically 20 to 30% too narrow, by our tests."], "caution": "Some of these results are doubtful; see the notes after them.", "structure": {"cell": {"a": 7.363, "c": 3.846}, "sites": [["Li", "1a", 0, 0, 0], ["Li", "3j", 0.1653, 0.8347, 0], ["Li", "3j", 0.5547, 0.4453, 0], ["Li", "3k", 0.8415, 0.1585, 0.5], ["N", "3j", 0.8419, 0.1581, 0], ["Br", "1d", "1/3", "2/3", 0.5]], "relaxed_in": "r²SCAN", "starting_structure": "a calculated one from the Materials Project"}, "values": {"largest_longitudinal_e_C_per_m2": null, "largest_longitudinal_d_pC_per_N": null, "largest_shear_d_pC_per_N": null, "size_of_hydrostatic_d_pC_per_N": null, "largest_longitudinal_g_mV_m_per_N": null, "largest_thickness_coupling_k2_percent": null, "largest_shear_thickness_coupling_k2_percent": null, "largest_clamped_film_e31f_C_per_m2": null, "largest_harvesting_figure_GPa": null, "e_C_per_m2": null, "d_pC_per_N": null}, "ground_state": {"method": "r²SCAN", "program": "dft", "energy_above_hull_meV_per_atom": 0, "magnetic_order": "none"}, "notes_on_the_results": {"notes": ["No reliable coefficients were found. The lowest vibration at Γ has a frequency of 18i cm⁻¹, which is within its error of zero, so the calculation can't tell whether the crystal would distort. That vibration's kinetic energy is 58% Br, 29% Li and 13% N."]}, "run_times": {"this_property": ["r²SCAN DFPT Γ-point phonons, permittivity and Born charges with their ground state (14 atoms, 112 k-points, further k-points of its own for the field's response): 23 s on 16 vCPUs (AMD EPYC)."]}}